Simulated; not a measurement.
{"formula": "SbAsTeSe2", "space_group": "R3m", "property": "point defect", "of": {"defect": "F on Te's site"}, "method": {"name": "HSE06 supercell at one k-point, with the atoms held where r²SCAN+rVV10 left them after a search in PBEsol, and corrected for its size", "program": "VASP 6.6.1, with our DFT code for the band gap and the permittivities, and pydefect 0.10.1 for the correction"}, "notes": ["Only the nearest neighbours are listed, so longer bonds may be left out.", "A shallow level's depth isn't the hybrid's own, since the model takes its mass and permittivity from the study in r²SCAN.", "The remaining notes are on the crystal's structure and ground state.", "The ground state's two gaps alone don't show whether spin–orbit coupling has inverted the bands.", "Without spin–orbit coupling, a narrow gap in r²SCAN+rVV10 of a compound of Sb, Te, Hg or Tl can be too wide as well as too narrow.", "With spin–orbit coupling a gap in r²SCAN+rVV10 is usually too narrow, unless the bands are inverted, so it needn't be nearer the real one than the gap without."], "structure": {"cell": {"a": 3.994, "c": 29.117}, "sites": [["Sb", "3a", 0, 0, 0], ["As", "3a", 0, 0, 0.2115], ["Te", "3a", 0, 0, 0.8235], ["Se", "3a", 0, 0, 0.3875], ["Se", "3a", 0, 0, 0.6035]], "relaxed_in": "r²SCAN+rVV10", "starting_structure": "a calculated one, made by putting other elements into a structure from the Materials Project or the Crystallography Open Database and relaxing it with the learned potential PET-OMat"}, "values": {"host_band_gap_eV": 0.48, "stable_charges": [1, 0], "transition_levels": [{"charges": "+1/0", "above_valence_band_eV": 0.48, "below_conduction_band_eV": 0.0, "kind": "shallow donor"}]}, "ground_state": {"method": "r²SCAN+rVV10", "program": "our DFT code", "energy_above_hull_meV_per_atom": 6, "magnetic_order": "none"}, "notes_on_the_results": {"notes": ["Charges from +1 to −1 were calculated, in a supercell of 50 atoms whose images lie 10.6 Å apart. There, at one mean-value k-point, away from Γ, VASP relaxed twelve defect structures with PBEsol, and then, with r²SCAN+rVV10, the best at each charge that the defect held. A relaxation stops, often at its first step in the second functional, once it is predicted to gain under 4 meV more in the first or 8 meV in the second, and that gain is counted. One that runs out of steps may have up to 50 meV left. The size correction (after Kumagai and Oba) uses a static permittivity of 20 to over 200 by axis, from our DFT code's perturbation theory with r²SCAN. That functional gives this crystal a direct gap of only 0.30 eV, so the permittivity is a rough one, from a coarse k-mesh that avoids the points of high symmetry.", "VASP then ran HSE06 on two of the defect's structures and on the perfect cell, with the atoms held. Those are the states that were stable in r²SCAN or might become so, and the hybrid hasn't tested any other charge. The valence-band top is the perfect cell's highest level, moved by r²SCAN's step from its k-point to the true top, and the gap of 0.5 eV is HSE06's by our DFT code. These values leave out spin–orbit coupling, which narrows the ground state's gap by 0.13 eV.", "As the Fermi level rises through the gap, the defect's charge goes from +1 to 0. (+1/0) is shallow: no deeper state of its electron was found, and a hydrogen-like model with a calculated band mass of 0.14 free-electron masses binds it by under 0.01 eV. No negative state was found to be stable in the gap (though the crossing (+1/−1) lies only 0.12 eV inside the conduction band).", "Counting from the valence-band top, the study from r²SCAN+rVV10's energies, in the same gap, has (+1/−1) at 0.48 eV.", "At a charge of +1, it has 1 As at 1.84 Å, where Te had 3 As at 2.80 Å (of which 2 As are now 3.19 to 3.22 Å away), and lies 0.9 Å off the site."], "on_the_method": {"known_error": "Twenty donors' levels were 0.13 eV from measured ones on average, but the eight deeper than 0.1 eV were 0.3 off and the worst 1.2."}}, "run_times": {"this_property": ["Our DFT code, r²SCAN single point, 2 runs (5 atoms): 6 s (100 k-points) and 8 s (392 k-points) on 4 vCPUs (AMD EPYC).", "Our DFT code, r²SCAN single point with band energies, 3 runs (5 atoms, 200 k-points): from 6 s (bands at 3 k-points) to 18 s (bands at 104 k-points) on 4 vCPUs (AMD EPYC), summing to 32 s.", "Our DFT code, HSE06 single point with band energies (5 atoms, 121 k-points, bands at 6 k-points): 71 s on 16 vCPUs (Intel Xeon).", "Our DFT code, r²SCAN single point with band energies (5 atoms, 169 k-points, bands at 4 k-points): 5 s on 4 vCPUs (AMD EPYC 9R45).", "Our DFT code, r²SCAN DFPT permittivity and Born charges with their ground state (5 atoms, 100 k-points): 3.9 min on 4 vCPUs (AMD EPYC 9R45).", "Our DFT code, r²SCAN DFPT Γ-point phonons with their ground state (5 atoms, 100 k-points): 17 min on 4 vCPUs (Intel Xeon Platinum 8375C).", "pydefect, finite-size charge corrections, 13 runs: 2 to 4 s each on 4 vCPUs (AMD EPYC), summing to 41 s.", "Its runs, timed or not, include those on the perfect crystal, and the semilocal search for the defect's structures."]}}